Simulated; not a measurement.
{"formula": "Mg2ScCr3S8", "space_group": "R-3m", "property": "infrared spectrum", "method": {"name": "r²SCAN, from the harmonic vibrations at Γ and the Born charges, with those charges from Berry phases, and with the electronic permittivity in HSE06", "program": "dft", "known_error": "In our tests of r²SCAN on 200 measured infrared and Raman lines of 41 crystals, half of the frequencies were within 1.6% and nine in ten within 7%, soft ones worst, but no intensity was compared with a measurement; none of those tests was on a magnet."}, "notes": ["In our tests HSE06's electronic permittivity was 5% below the measured one in MnO, and 7 to 25% below PBEsol+U's in four oxides.", "By symmetry, the optical modes are 4A1g + 5Eg, seen in Raman spectra alone; 6A2u + 8Eu, seen in infrared spectra alone; and 2A1u + A2g, seen in neither.", "Only a few kinds of bond are examined in naming a mode's motion, so it may also stretch others.", "The lines are at their harmonic, transverse frequencies. Stability away from Γ wasn't calculated. Intensities are areas, averaged over directions and for a mole of the formula as it's written. A relative one has the largest as 100, and is null where symmetry forbids the line. Brackets give the direction of the field that is absorbed. Only the main shares of the kinetic energy are given.", "The remaining notes are on the crystal's structure and ground state.", "r²SCAN can choose the wrong magnetic order, or give one to a crystal that really has none."], "caution": "Some of these results are doubtful; see the notes after them.", "structure": {"cell": {"a": 7.28, "c": 17.864}, "sites": [["Mg", "6c", 0, 0, 0.3756], ["Sc", "3a", 0, 0, 0], ["Cr", "9d", 0.5, 0, 0.5], ["S", "6c", 0, 0, 0.2374], ["S", "18h", 0.1549, 0.8451, 0.0919]], "relaxed_in": "r²SCAN", "starting_structure": "a calculated one from the Materials Project"}, "values": {"infrared_active_lines": 14, "strongest_line_cm-1": 291, "its_intensity_km_per_mol": 1607, "total_intensity_km_per_mol": 6005, "highest_polar_longitudinal_frequency_cm-1": 419, "lines": [{"frequency_cm-1": 118, "symmetry": "Eu (⊥ c)", "relative_intensity": 1, "raman_active": false, "kinetic_energy": "S 41%, Sc 32%, Cr 27%"}, {"frequency_cm-1": 128, "symmetry": "A1u", "relative_intensity": null, "raman_active": false, "kinetic_energy": "Cr 52%, S 48%"}, {"frequency_cm-1": 130, "symmetry": "A2u (∥ c)", "relative_intensity": 0, "raman_active": false, "kinetic_energy": "S 34%, Sc 33%, Mg 26%"}, {"frequency_cm-1": 138, "symmetry": "Eu (⊥ c)", "relative_intensity": 9, "raman_active": false, "kinetic_energy": "S 41%, Cr 29%, Mg 23%"}, {"frequency_cm-1": 180, "symmetry": "A1g", "relative_intensity": null, "raman_active": true, "kinetic_energy": "Mg 54%, S 46%"}, {"frequency_cm-1": 186, "symmetry": "Eu (⊥ c)", "relative_intensity": 1, "raman_active": false, "kinetic_energy": "Cr 60%, S 25%"}, {"frequency_cm-1": 188, "symmetry": "Eg", "relative_intensity": null, "raman_active": true, "kinetic_energy": "S 52%, Mg 48%"}, {"frequency_cm-1": 222, "symmetry": "A2g", "relative_intensity": null, "raman_active": false, "kinetic_energy": "S 100%", "motion": "stretches Cr–S"}, {"frequency_cm-1": 228, "symmetry": "Eg", "relative_intensity": null, "raman_active": true, "kinetic_energy": "S 97%"}, {"frequency_cm-1": 239, "symmetry": "Eg", "relative_intensity": null, "raman_active": true, "kinetic_energy": "S 99%"}, {"frequency_cm-1": 272, "symmetry": "A2u (∥ c)", "relative_intensity": 65, "raman_active": false, "kinetic_energy": "S 46%, Sc 38%"}, {"frequency_cm-1": 276, "symmetry": "Eu (⊥ c)", "relative_intensity": 0, "raman_active": false, "kinetic_energy": "S 62%, Cr 36%", "motion": "stretches Cr–S"}, {"frequency_cm-1": 282, "symmetry": "A1u", "relative_intensity": null, "raman_active": false, "kinetic_energy": "S 52%, Cr 48%", "motion": "stretches Cr–S"}, {"frequency_cm-1": 284, "symmetry": "Eg", "relative_intensity": null, "raman_active": true, "kinetic_energy": "S 94%", "motion": "stretches Cr–S"}, {"frequency_cm-1": 286, "symmetry": "Eu (⊥ c)", "relative_intensity": 11, "raman_active": false, "kinetic_energy": "S 64%, Cr 25%", "motion": "stretches Cr–S"}, {"frequency_cm-1": 291, "symmetry": "Eu (⊥ c)", "relative_intensity": 100, "raman_active": false, "kinetic_energy": "Cr 51%, S 46%", "motion": "stretches Cr–S"}, {"frequency_cm-1": 291, "symmetry": "A2u (∥ c)", "relative_intensity": 21, "raman_active": false, "kinetic_energy": "Cr 49%, Mg 45%"}, {"frequency_cm-1": 295, "symmetry": "A1g", "relative_intensity": null, "raman_active": true, "kinetic_energy": "S 90%"}, {"frequency_cm-1": 295, "symmetry": "A2u (∥ c)", "relative_intensity": 22, "raman_active": false, "kinetic_energy": "Cr 71%, S 27%", "motion": "stretches Cr–S"}, {"frequency_cm-1": 312, "symmetry": "Eu (⊥ c)", "relative_intensity": 22, "raman_active": false, "kinetic_energy": "Mg 43%, Cr 30%, Sc 19%"}, {"frequency_cm-1": 350, "symmetry": "A2u (∥ c)", "relative_intensity": 34, "raman_active": false, "kinetic_energy": "S 71%, Cr 18%", "motion": "stretches Cr–S and Mg–S"}, {"frequency_cm-1": 355, "symmetry": "A1g", "relative_intensity": null, "raman_active": true, "kinetic_energy": "S 76%, Mg 24%", "motion": "stretches Mg–S"}, {"frequency_cm-1": 379, "symmetry": "Eg", "relative_intensity": null, "raman_active": true, "kinetic_energy": "S 59%, Mg 41%", "motion": "stretches Mg–S"}, {"frequency_cm-1": 379, "symmetry": "A2u (∥ c)", "relative_intensity": 4, "raman_active": false, "kinetic_energy": "S 71%", "motion": "stretches Mg–S and Cr–S"}, {"frequency_cm-1": 381, "symmetry": "Eu (⊥ c)", "relative_intensity": 82, "raman_active": false, "kinetic_energy": "S 62%, Mg 18%", "motion": "stretches Mg–S and Cr–S"}, {"frequency_cm-1": 382, "symmetry": "A1g", "relative_intensity": null, "raman_active": true, "kinetic_energy": "S 88%", "motion": "stretches Mg–S"}]}, "ground_state": {"method": "r²SCAN", "program": "dft", "energy_above_hull_meV_per_atom": 21, "magnetic_order": "antiferromagnetic"}, "notes_on_the_results": {"notes": ["The second strongest line, at 381 cm⁻¹, is 82% as strong as the strongest, so a small error could make them change places.", "The Born charges, as means over directions and each element's atoms, are 2.28 for Mg, 3.67 for Sc, 2.28 for Cr and −1.88 for S. A line's dipole needn't follow from the mean Born charges, since their principal values run from 2.47 to 6.07 for Sc and from 1.30 to 3.77 for Cr.", "The remaining notes are on the crystal's structure and ground state.", "Without a U, the gap in r²SCAN of a compound with moments on an open d shell can be several times too narrow."]}, "run_times": {"this_property": ["r²SCAN finite-difference Γ-point phonons with their ground state (28 atoms, 32 k-points, spin-polarised): 6.7 min on 16 vCPUs (AMD EPYC).", "r²SCAN single point with Berry-phase polarisation, 12 runs (28 atoms, 4×4×4 k-mesh, spin-polarised): 15 to 53 s each on 16 vCPUs (AMD EPYC), summing to 7.6 min.", "HSE06 single point (28 atoms, 16 k-points, spin-polarised): 67 s on 16 vCPUs (AMD EPYC).", "HSE06 DFPT permittivity and Born charges with their ground state (28 atoms, 16 k-points, further k-points of its own for the field's response, spin-polarised): 13 min on 32 vCPUs (Intel Xeon).", "Together these used 11 vCPU-hours."]}}